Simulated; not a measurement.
{"formula": "SrF2", "space_group": "Fm-3m", "property": "sound speeds, the Debye temperature, and rough estimates of the thermal conductivity", "method": {"name": "Christoffel's equation for sound, starting from the crystal as relaxed in MS2", "program": "VASP 6.6.1", "run_in": "MS2", "by_quantity": ["Debye temperature, longitudinal speed of sound, transverse speed of sound: MS2, from the elastic constants"], "in_general": "The elastic constants, from strained cells in the ground state's own method, give the speeds and the Debye temperature. Cahill's model gives the conductivity of a glass, and Slack's formula a rough one for the crystal, with no scattering calculated and the anharmonicity guessed from Poisson's ratio. In our test on 51 measured crystals, with r²SCAN's elastic constants, Slack's was typically off by a factor of 2.6, either way. The ground state's own program gives the stresses. Our own scripts fit the elastic constants to them, and apply the published formulas."}, "values": {"longitudinal_sound_speed_of_a_polycrystal_in_km/s": 5.36, "shear_sound_speed_of_a_polycrystal_in_km/s": 2.92, "Debye_mean_of_the_sound_speeds_in_km/s": 3.25, "highest_sound_speed_in_any_direction_in_km/s": 5.47, "lowest_sound_speed_in_any_direction_in_km/s": 2.82, "acoustic_impedance_of_a_polycrystal_in_MRayl": 23.0, "Debye_temperature_from_the_elastic_constants_in_K": 383, "least_lattice_thermal_conductivity_at_300_K_by_Cahill's_model_in_W/(m_K)": 0.87, "lattice_thermal_conductivity_at_300_K_by_Slack's_formula_in_W/(m_K)": 10.1}, "structure": {"cell": {"a": 5.79}, "sites": [["Sr", "4a", 0, 0, 0], ["F", "8c", 0.25, 0.25, 0.25]], "relaxed_in": "MS2", "starting_structure": "a measured one from the Crystallography Open Database"}, "notes_on_the_results": {"notes": ["Sound, from the elastic constants by VASP's MS2: in a polycrystal 5.36 km/s lengthwise and 2.92 in shear, from a bulk modulus of 74.9 GPa, a shear modulus of 36.6 GPa and a density of 4.30 g/cm³. Its acoustic impedance is 23.0 MRayl.", "The three waves' speeds in km/s are 5.47, 2.82 and 2.82 along a. Over all directions they range from 2.82 to 5.47.", "Debye temperature: 383 K, from a mean speed of 3.25 km/s, which is over the single crystal's directions and weights the slowest waves most.", "Cahill's model gives 0.87 W/(m K) at 300 K for the conductivity that its lattice would have as a glass, which is roughly the least that it could have.", "Slack's formula gives 10 W/(m K) at 300 K, for 3 atoms in the primitive cell and a Grüneisen parameter of 1.71, which is only guessed from Poisson's ratio, 0.29. No scattering of phonons was calculated."]}, "run_times": {"this_calculation": ["The learned potential PET-OMat, finite-difference Hessian to precondition DFT's relaxation, 2 runs (3 atoms): 11 s each on 4 vCPUs (AMD EPYC).", "VASP, MS2 relaxation in a fixed cell for the elastic constants, 2 runs (3 atoms, 7×7×7 k-mesh, 2 steps): 50 to 57 s each on 4 vCPUs (AMD EPYC).", "Together these used 8.6 vCPU-minutes."]}}